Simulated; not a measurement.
{"formula": "SrB12H12", "space_group": "P31c", "property": "large polarons", "method": {"name": "r²SCAN, by Fröhlich's model and Feynman's solution of it, from the band masses, the Born charges and the vibrations at Γ", "program": "dft", "known_error": "In our tests on six simple semiconductors and halides, the electrons' coupling lay within 20% of the value that follows from measurements in five (listed by Devreese, arXiv:cond-mat/0004497) and was half of it in CuCl (whose measured phonon we took from memory), and holes, edges of d or f bands and compounds of Pb, Bi or Po weren't tested."}, "notes": ["Masses are in electron masses, at the polar phonons' energy from each band edge, and α is the Fröhlich coupling. The model leaves out short-range forces, which can trap a carrier whatever its α.", "Here k is in the reciprocal vectors of the cell that is given.", "The remaining notes are on the crystal's structure and ground state.", "The gap in r²SCAN is typically 20 to 30% too narrow, by our tests."], "structure": {"cell": {"a": 7.039, "c": 11.436}, "sites": [["Sr", "2b", "1/3", "2/3", -0.0002], ["B", "6c", 0.0724, 0.4723, 0.3441], ["B", "6c", 0.137, 0.7327, 0.4003], ["B", "6c", 0.1721, 0.5451, 0.4888], ["B", "6c", 0.2128, 0.7084, 0.2552], ["H", "6c", 0.0005, 0.7801, 0.9217], ["H", "6c", 0.0614, 0.4585, 0.573], ["H", "6c", 0.1119, 0.4466, 0.8207], ["H", "6c", 0.1266, 0.7392, 0.1727]], "relaxed_in": "r²SCAN", "starting_structure": "a calculated one from the Materials Project"}, "values": {"electron_frohlich_coupling": 2.85, "electron_polaron_binding_meV": 65, "electron_polaron_mass_m_e": 1.4, "hole_frohlich_coupling": null, "hole_polaron_binding_meV": null, "hole_polaron_mass_m_e": null, "mean_longitudinal_polar_phonon_meV": 22}, "ground_state": {"method": "r²SCAN", "program": "dft", "energy_above_hull_meV_per_atom": 0, "magnetic_order": "none"}, "notes_on_the_results": {"notes": ["ε∞ is 2.95 and ε₀ is 4.71, and 1/ε∞ − 1/ε₀, as a mean over directions, is 0.127. The longitudinal polar modes that screen most lie between 17 and 21 meV.", "Electrons, at Γ: the conductivity mass is 0.76, and α uses ⟨√m⟩² = 0.73. Summed over the polar modes, α is 2.85, and with a mean phonon of 22 meV the length √(ħ/2mω) is 15.4 Å. The polaron is bound by 65.1 meV, and its mass is 1.4. Another valley at M, 0.10 eV further from the gap, is left out.", "Holes, at a point near k = (0.32, −0.16, 0.18): the conductivity mass is 4.0, and α uses ⟨√m⟩² = 4.5, over 2 bands. Summed over the polar modes, α is 7.01, and with a mean phonon of 22 meV the length √(ħ/2mω) is 6.2 Å. The polaron is bound by 179 meV, and its mass is 86. With the band's anisotropy, the coupling adds to the polaron's mass, to first order, as α = 8.96 would in a round band. The bands' mixing, which is left out, would make the polaron heavier. By direction and band, the masses run from about 1.5 to 35 or more, so one mass stands for them only roughly. The polaron's binding and mass are unsure, since so strongly coupled a carrier may well trap itself and hop, which a large polaron's model doesn't describe. None of these numbers for the holes counts as a value, since in some directions their band turns back short of the energy at which its mass is fitted, so that the fitted masses jump from one direction to the next, and since in r²SCAN another valley at a point near k = (0.67, −0.33, 0.47), or a flat stretch of the band, lies within 0.05 eV of their edge, and the model leaves that out.", "Each band within 0.12 eV of an edge is calculated out to 0.4 Å⁻¹ from it, and interpolated smoothly between the calculated directions. The conductivity mass is from the carriers' mean squared speed in those bands, by Boltzmann's weights. Their kT is set to two fifths of the phonons' energy, so that a parabolic band's current would be carried at that energy.", "For the coupling and the range of masses, a band is taken as a parabola in each direction, which understates α and the polaron's mass where it flattens further out. Where it doesn't reach the phonons' energy, the parabola is fitted where it comes nearest to that, and is rough. In the coupling, a split-off band counts by its Boltzmann factor at 300 K, or is left out if it's over 0.04 eV away and flat in some direction. A polaron's mass is the conductivity mass times the factor that Feynman's whole solution gives for the ellipsoid that best fits its band."]}, "run_times": {"this_property": ["r²SCAN DFPT Γ-point phonons, permittivity and Born charges with their ground state (50 atoms, 32 k-points, further k-points of its own for the field's response): 1.8 min on 16 vCPUs (AMD EPYC).", "r²SCAN single point with band energies, 7 runs (50 atoms, 32 k-points): from 9 s (bands at 7 k-points) to 31 s (bands at 197 k-points) on 16 vCPUs (AMD EPYC), summing to 1.9 min.", "r²SCAN single point with band energies (50 atoms, 32 k-points, bands at 1 k-point): 18 s on 4 vCPUs (AMD EPYC).", "Together these used 61 vCPU-minutes."]}}